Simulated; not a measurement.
{"formula": "Na4Sn3S8", "space_group": "C2/c", "property": "orbital make-up of the electronic states", "method": {"name": "r²SCAN, with Löwdin's projections of the states", "program": "our DFT code", "known_error": "In our tests on 61 crystals, our DFT code and VASP agreed within 0.05 eV on a centre and 1 point on a share nine times in ten, but another choice of orbitals often changes a share by 10 to 60% of itself, and typically moves a centre by 0.1 eV, or by 0.3 for an early metal's d and 0.7 for a metal's p."}, "notes": ["Our DFT code projects the states on free atoms' orbitals, made orthogonal by Löwdin's method, and our own script averages over energy, so counts and shares are approximate.", "A shell's centre is the mean energy of the middle 80% of its filled states, over all its element's atoms, and its marks are the means around their 10% and 90% points. Its count includes its share of the bonds, so a formally empty shell has one too.", "Energies are from the valence-band top, and states are counted down to −17 eV. A shell may have gaps between its marks, so its centre is a mean and needn't be a level. Weight in a distant band can pull a mark far out, and the centre too.", "The shares of the highest filled and the lowest empty state are means over any states that are degenerate with them. Those within 0.3 eV can differ, since a flatter band nearby can outweigh that state.", "The rest of the states lies in shells that aren't named, such as most elements' outer s, or in no orbital, as between the atoms. Most metals' empty p shells aren't projected on, so their neighbours' counts and shares take in part of that weight.", "These states are calculated without spin–orbit coupling, which would split Sn 5p.", "The remaining notes are on the crystal's structure and ground state.", "The gap in r²SCAN is typically 20 to 30% too narrow, by our tests."], "structure": {"cell": {"a": 11.438, "b": 7.233, "c": 17.814, "beta": 95.24}, "sites": [["Na", "8f", 0.1436, 0.1217, 0.1624], ["Na", "8f", 0.22, 0.1511, 0.3714], ["Sn", "4e", 0, 0.5885, 0.25], ["Sn", "8f", 0.1018, 0.332, 0.9679], ["S", "8f", 0.0261, 0.1737, 0.8503], ["S", "8f", 0.0165, 0.3488, 0.4266], ["S", "8f", 0.1805, 0.4292, 0.2524], ["S", "8f", 0.2044, 0.0267, 0.0164]], "relaxed_in": "r²SCAN", "starting_structure": "a calculated one from the Materials Project"}, "values": {"filled_shells": {"Sn 5s": {"electrons_per_atom": 1.2, "centre_eV": -7.7, "lower_mark_eV": -13.0, "upper_mark_eV": -5.2}, "Sn 5p": {"electrons_per_atom": 2.0, "centre_eV": null, "lower_mark_eV": null, "upper_mark_eV": -1.8}, "S 3p": {"electrons_per_atom": 4.8, "centre_eV": -1.59, "lower_mark_eV": -4.2, "upper_mark_eV": -0.3}}, "shares_within_0.3_eV_of_the_valence_band_top_percent": {"S 3p": 97, "Sn 5p": 1, "the rest": 2}, "shares_within_0.3_eV_of_the_conduction_band_bottom_percent": {"S 3p": 49, "Sn 5s": 33, "Sn 5p": 3, "the rest": 15}, "shares_of_the_highest_filled_state_percent": {"S 3p": 98, "the rest": 2}, "shares_of_the_lowest_empty_state_percent": {"S 3p": 31, "Sn 5s": 27, "Sn 5p": 3, "the rest": 39}}, "ground_state": {"method": "r²SCAN", "program": "our DFT code", "energy_above_hull_meV_per_atom": 28, "magnetic_order": "none"}, "notes_on_the_results": {"notes": ["Part of Sn 5p lies far down, among the s bands, which pull its lower mark down to −12.1 eV, and can pull its centre too, which comes out at −5.29 eV, so neither is given as a value."]}, "run_times": {"this_property": ["Our DFT code, r²SCAN single point with density of states (30 atoms, 48 k-points, 324-point k-mesh for the density of states): 80 s on 16 vCPUs (AMD EPYC)."]}}